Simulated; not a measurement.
{"formula": "K3V3O8", "space_group": "P-3m1", "property": "magnetic ordering temperature, exchange couplings and magnons", "method": {"name": "r²SCAN+U (U = 1 eV on V) fit to collinear orders' energies, with a classical Monte Carlo", "program": "The DFT code and UppASD 6.0.2", "known_error": "On oxides and fluorides with a U it was mostly too low, and came within a quarter of the measured ordering temperature for 7 of 9 in our first test but only 1 of 11 in a second, where it gave 0.1 to 2 times the measured one, and it was far too high for a ferromagnetic iodide."}, "notes": ["These values belong to the calculated collinear order, which may well not be the real one, and another order would have others.", "The couplings are from the energies of collinear orders, with the relaxed crystal held. 6 runs were made, in cells of up to 28 atoms. The k-meshes have 24 to 36 points.", "They are fitted to E = −Σ J e·e over pairs of unit vectors, so a positive J favours parallel spins. There are 3 couplings, out to 9.3 Å, which take in those of longer bonds. They have as many terms as there are energies, so nothing tests the fit.", "The model leaves out anisotropy, which can hold a collinear order against a small gain.", "The Curie–Weiss temperature is much rougher than an ordering temperature, and can have the wrong sign where couplings compete.", "A coupling's neighbours are the number of such pairs that an atom of its first site has, on average.", "With the same couplings, quantum spins S would have mean-field and Curie–Weiss temperatures (S + 1)/S times as large as these classical ones.", "With a U the couplings and magnons may still be too strong. Classical spins order too low, which can hide that in the temperature.", "An element's sites are numbered as they come in the structure.", "The remaining notes are on the crystal's structure and ground state.", "The measured crystal that matches it was made under high pressure, and may be only metastable at normal pressure.", "In our tests on oxides, the gap in r²SCAN with a U missed measured ones by 0.5 eV on average, and was about as often too wide as too narrow.", "r²SCAN+U can choose the wrong magnetic order, or give one to a crystal that really has none."], "caution": "Some of these results are doubtful; see the notes after them.", "values": {"neel_temperature_K": null, "mean_field_temperature_K": null, "curie_weiss_temperature_K": -26, "model_keeps_the_order": false, "magnon_bandwidth_meV": null, "mean_spins_with_what_they_induce_μB": {"V1": 2.0}, "chief_couplings": [{"pair": "V1–V1", "distance_Å": 5.64, "neighbours": 6, "spins": "67% opposed", "J_meV": -1.09}, {"pair": "V1–V1", "distance_Å": 7.38, "neighbours": 2, "spins": "opposed", "J_meV": -0.05}, {"pair": "V1–V1", "distance_Å": 9.29, "neighbours": 12, "spins": "33% opposed", "J_meV": 0.0}]}, "structure": {"cell": {"a": 5.641, "c": 7.375}, "sites": [["K", "1a", 0, 0, 0], ["K", "2d", "1/3", "2/3", 0.3152], ["V", "1b", 0, 0, 0.5], ["V", "2d", "1/3", "2/3", 0.743], ["O", "2d", "1/3", "2/3", 0.9662], ["O", "6i", 0.1667, 0.8333, 0.6608]], "relaxed_in": "r²SCAN+U (U = 1 eV on V)", "starting_structure": "a measured one from the Crystallography Open Database"}, "ground_state": {"method": "r²SCAN+U", "program": "dft", "energy_above_hull_meV_per_atom": 0, "magnetic_order": "antiferromagnetic"}, "notes_on_the_results": {"notes": ["All of one atom's couplings add up to: V1 +2.28 meV. In such a sum each counts as positive where it favours this order. In the model, parallel spins lie 4.5 meV per spin above this order, with the structure held.", "Cooled in UppASD, the model ends in a spiral or canted state, 0.55 meV per spin below this order. That gain is 32.3% of the cooled state's energy. In that state the V1–V1 pairs at 5.64 Å that are parallel in this order have a mean cosine of −0.50, and the V1–V1 pairs at 5.64 Å that are opposed in this order have a mean cosine of −0.50.", "In a classical Monte Carlo (UppASD) the cooled state orders at 5.3 K, against 13 K in mean field. Since that state isn't the collinear order that was calculated, neither of its temperatures is given as a value."]}, "run_times": {"this_property": ["r²SCAN+U single point, 4 runs (28 atoms, 24 k-points, spin-polarised): 9 to 14 s each on 16 vCPUs (AMD EPYC), summing to 45 s.", "r²SCAN+U single point, 2 runs (28 atoms, 36 k-points, spin-polarised): 37 to 38 s each on 4 vCPUs (AMD EPYC).", "UppASD, classical Heisenberg Monte Carlo temperature scan with the model's ground state (2 spins and 20 couplings per cell, supercells of some thousands of spins): 26 s on 16 vCPUs (AMD EPYC).", "Together these used 24 vCPU-minutes."]}}